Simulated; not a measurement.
{"formula": "Cs2AtBr7", "space_group": "I4/mmm", "property": "spin–orbit splittings at the band edges", "method": {"name": "r²SCAN with spin–orbit coupling", "program": "dft", "known_error": "In our tests on 11 semiconductors with no atom heavier than tellurium, r²SCAN's split-off energies were typically 5% under the measured ones (in Carrier and Wei, arXiv:cond-mat/0403409), while its gaps are usually too narrow, and its spin splittings have had only one test against measurement (Sakano et al., arXiv:1205.3005)."}, "notes": ["The bands, and so the gap, were made self-consistent with spin–orbit coupling, with no atom moved.", "The crystal has an inversion, which with time reversal keeps every level twofold, so no band's spins are split.", "Coordinates of k are in the reciprocal axes of the conventional cell.", "The remaining notes are on the crystal's structure and ground state.", "Nearly all the compounds of At from which the hull is built are copies of like elements' compounds, so a missing competing phase is likelier than usual.", "Spin–orbit coupling, left out unless a result names it, is strong in At. In our r²SCAN tests it raised four astatides' formation energies by 0.2 eV per At atom, lowered KAtF₄'s by as much, and narrowed the astatides' gaps by up to 0.9 eV.", "The gap of a halide in r²SCAN+rVV10 is typically 25 to 35% too narrow, by our tests.", "With spin–orbit coupling a gap in r²SCAN+rVV10 is usually too narrow, so it needn't be nearer the real one than the gap without."], "structure": {"cell": {"a": 8.404, "c": 11.776}, "sites": [["Cs", "4d", 0, 0.5, 0.25], ["At", "2a", 0, 0, 0], ["Br", "2b", 0, 0, 0.5], ["Br", "4e", 0, 0, 0.2823], ["Br", "8h", 0.2311, 0.2311, 0]], "relaxed_in": "r²SCAN+rVV10", "starting_structure": "a guess, made by putting other elements into another crystal's structure, with its cell estimated from like compounds, by learned potentials and a fit to DFT's volumes"}, "values": {"r²SCAN_gap_without_the_coupling_eV": 1.78, "r²SCAN_gap_with_the_coupling_eV": 1.47, "valence_top_at": "zone-boundary point k = (0.5, 0.5, 0.5)", "conduction_bottom_at": "near k = (0.48, 0, 0.01)", "valence_spin_splitting_meV": 0, "valence_spin_splitting_coefficient_α_eV_Å": 0, "conduction_spin_splitting_meV": 0, "conduction_spin_splitting_coefficient_α_eV_Å": 0}, "ground_state": {"method": "r²SCAN+rVV10", "program": "dft", "energy_above_hull_meV_per_atom": 63, "magnetic_order": "none"}, "notes_on_the_results": {"notes": ["Without the coupling, the conduction edge at the zone-boundary point k = (0.5, 0, 0.5) has three levels within 171 meV. With it, the second pair of levels there lies 61 meV higher than the first, and the third 854 meV higher. The closest fit to one threefold level has a split-off energy of 425 meV. That doesn't count as a value, since the fit misses one of the levels by 338 meV.", "Without the coupling, the valence edge isn't a threefold level that lies clear of the other bands, so it gets no split-off energy."]}, "run_times": {"this_property": ["r²SCAN single point, 2 runs (10 atoms): 8 s (3×3×3 k-mesh) and 23 s (5×5×5 k-mesh) on 4 vCPUs (Intel Xeon).", "r²SCAN single point with band energies, 4 runs (10 atoms, 3×3×3 k-mesh): from 10 s (bands at 5 k-points) to 36 s (bands at 44 k-points) on 4 vCPUs (Intel Xeon), summing to 1.8 min.", "r²SCAN+SOC single point with band energies (10 atoms, 3×3×3 k-mesh, with a search for the band edges over many further k-points): 4.4 min on 16 vCPUs (Intel Xeon).", "Together these used 80 vCPU-minutes."]}}